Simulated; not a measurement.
{"formula": "Ca2Pd2Hg", "space_group": "Immm", "property": "orbital make-up of the electronic states", "method": {"name": "r²SCAN, with Löwdin's projections of the states", "program": "our DFT code", "known_error": "In our tests on 61 crystals, our DFT code and VASP agreed within 0.05 eV on a centre and 1 point on a share nine times in ten, but another choice of orbitals often changes a share by 10 to 60% of itself, and typically moves a centre by 0.1 eV, or by 0.3 for an early metal's d and 0.7 for a metal's p."}, "notes": ["Our DFT code projects the states on free atoms' orbitals, made orthogonal by Löwdin's method, and our own script averages over energy, so counts and shares are approximate.", "A shell's centre is the mean energy of the middle 80% of its filled states, over all its element's atoms, and its marks are the means around their 10% and 90% points. Its count includes its share of the bonds, so a formally empty shell has one too.", "Energies are from the Fermi level, and states are counted down to −12 eV, or −17 for Hg 5d. A shell may have gaps between its marks, so its centre is a mean and needn't be a level. Weight in a distant band can pull a mark far out, and the centre too.", "Densities of states are of both spins, and are converged to about 5%, except beside narrow peaks and in dips. Those at the Fermi level are averaged over about 0.1 eV, so beside a steep edge they take in its tail.", "The empty d shell of Ca is projected on for the shares, and not for the counts.", "The d shell of Ca is wide enough to take in part of the neighbours' states, so its weight at the Fermi level can be too high.", "These states are calculated without spin–orbit coupling, which would split Hg 5d."], "caution": "Some of these results are doubtful; see the notes after them.", "values": {"filled_shells": {"Pd 4d": {"electrons_per_atom": 9.6, "centre_eV": -2.91, "lower_mark_eV": -3.8, "upper_mark_eV": -2.0}, "Hg 5d": {"electrons_per_atom": 9.9, "centre_eV": -7.77, "lower_mark_eV": -7.9, "upper_mark_eV": -7.4}}, "states_at_the_fermi_level_per_eV_per_atom": 0.41, "mean_states_per_eV_per_atom_in_ranges_from_the_fermi_level": {"−1.5 to 0 eV": 0.33, "−0.3 to 0 eV": 0.39, "0 to 0.3 eV": 0.41, "0 to 1.5 eV": 0.5}, "shares_at_the_fermi_level_percent": {"Ca 3d": 34, "Pd 4d": 12, "Hg 5d": 1, "the rest": 53}, "states_at_the_fermi_level_per_eV_per_atom_of_its_element": {"Ca 3d": 0.35, "Pd 4d": 0.12, "Hg 5d": 0.018}}, "structure": {"cell": {"a": 4.511, "b": 5.877, "c": 8.494}, "sites": [["Ca", "4i", 0, 0, 0.298], ["Pd", "4g", 0, 0.2719, 0], ["Hg", "2b", 0, 0.5, 0.5]], "relaxed_in": "r²SCAN", "starting_structure": "a calculated one, made by putting other elements into a structure from the Materials Project or the Crystallography Open Database and relaxing it with the learned potential PET-OMat"}, "ground_state": {"method": "r²SCAN", "program": "our DFT code", "energy_above_hull_meV_per_atom": 0, "magnetic_order": "none"}, "notes_on_the_results": {"notes": ["Within 1.5 eV of the Fermi level the density of states, per eV and atom and averaged over about 0.1 eV, is highest (0.65) at +0.75 eV. Within 1.5 eV of the Fermi level it is lowest (0.27) at −0.80 eV.", "The rest of the states lies in shells that aren't named, such as most elements' outer s, or in no orbital, as between the atoms. At the Fermi level it is so large that the named shells are a poor description. Most metals' empty p shells aren't projected on, so their neighbours' counts and shares take in part of that weight."]}, "run_times": {"this_property": ["Our DFT code, r²SCAN single point with density of states, 2 runs (5 atoms, 10×10×10 k-mesh, 18×18×18 k-mesh for the density of states): 26 to 39 s each on 16 vCPUs (Intel Xeon).", "Of these, the runs added for the analysis of the shells (methods run: r²SCAN) used 6.9 vCPU-minutes.", "Of these, the runs added for the analysis of the Fermi level (methods run: r²SCAN) used 10 vCPU-minutes.", "A calculation may also rest on runs that weren't added for it."]}}